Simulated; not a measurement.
{"formula": "CaY2MoO6", "space_group": "P1", "property": "dielectric response", "method": {"name": "r²SCAN+U (U = 2.7 eV on Mo) finite displacements for the vibrations and the Born charges, by forces and Berry phases, and HSE06 perturbation theory for the electronic permittivity, at 0 K, in its magnetic order", "program": "dft", "known_error": "In our tests of this method on magnetic insulators in which HSE06 gave a value, most of them with a U, the electronic permittivity was typically 5% from the measured one (12 crystals, whose mean errors reached 10%), and the static one typically 7% (15, many measured at room temperature, whose mean errors reached 21%), but no tested crystal had a moment on a 4d or 5d metal."}, "notes": ["Perturbation theory here doesn't take r²SCAN with spin, so the electronic permittivity is HSE06's, on the same structure.", "The indices and the reflectance, at normal incidence, hold well below the gap and above the vibrations, and the polarisability is by Clausius and Mossotti's relation. A single permittivity is a mean over directions, and the single index and the reflectance follow from the mean electronic permittivity. The principal indices are listed lowest first, and the birefringence is their spread.", "Tensors have x along a and y in the plane of a and b, and a Born tensor is that of the atom at its site's listed position, with a row for each direction of the field. An element's sites are numbered in the structure's order.", "The listed frequencies are harmonic, at Γ and transverse, with each degenerate set given once. Stability away from Γ wasn't calculated.", "The static permittivity is for a cell that keeps its shape, so it leaves out any part from a piezoelectric strain.", "The remaining notes are on the crystal's structure and ground state.", "The gap in r²SCAN+U may be too narrow, but a U on Mo or W can also open a gap in a crystal that is really a metal.", "r²SCAN+U can choose the wrong magnetic order, or give one to a crystal that really has none."], "values": {"static_permittivity": 14.2, "electronic_permittivity": 4.0, "ionic_permittivity": 10.2, "refractive_index": 2.0, "principal_refractive_indices": [1.957, 2.006, 2.037], "birefringence": 0.08, "reflectance_below_the_gap": 0.111, "electronic_polarisability_Å3_per_formula_unit": 16.3, "static_permittivity_tensor": [[14.7, -0.6, -0.5], [-0.6, 13.4, -1.1], [-0.5, -1.1, 14.6]], "electronic_permittivity_tensor": [[4.13, -0.05, -0.03], [-0.05, 4.01, -0.07], [-0.03, -0.07, 3.87]], "born_charges_e": [{"site": "Ca", "mean": 2.6, "tensor": [[2.67, 0.2, -0.06], [-0.24, 2.59, -0.02], [-0.02, -0.01, 2.54]]}, {"site": "Y1", "mean": 3.77, "tensor": [[4.24, -0.21, 0.02], [0.16, 4.21, -0.04], [-0.03, -0.14, 2.86]]}, {"site": "Y2", "mean": 3.89, "tensor": [[3.79, -0.22, -0.02], [0.12, 3.65, -0.07], [-0.01, -0.01, 4.24]]}, {"site": "Mo", "mean": 4.42, "tensor": [[4.82, -0.24, -0.23], [-0.54, 4.28, -0.47], [-0.27, -0.48, 4.17]]}, {"site": "O1", "mean": -2.41, "tensor": [[-2.41, -0.18, -0.7], [-0.22, -2.64, -0.36], [-0.8, -0.39, -2.17]]}, {"site": "O2", "mean": -2.48, "tensor": [[-3.05, 0.3, 0.35], [0.35, -1.96, 0.4], [0.35, 0.42, -2.42]]}, {"site": "O3", "mean": -2.48, "tensor": [[-2.54, 0.5, -0.11], [0.47, -2.71, 0.85], [-0.14, 1.1, -2.2]]}, {"site": "O4", "mean": -2.46, "tensor": [[-1.96, 0.29, -0.44], [0.35, -2.92, 0.3], [-0.45, 0.17, -2.49]]}, {"site": "O5", "mean": -2.48, "tensor": [[-3.19, 0.11, 0.99], [0.02, -2.09, -0.23], [1.08, -0.3, -2.16]]}, {"site": "O6", "mean": -2.38, "tensor": [[-2.37, -0.55, 0.2], [-0.48, -2.4, -0.34], [0.29, -0.37, -2.38]]}], "infrared_active_frequencies_cm-1": [153, 182, 188, 211, 218, 228, 236, 254, 257, 274, 288, 307, 322, 329, 336, 370, 375, 402, 414, 428, 456, 480, 495, 497, 507, 568, 648], "permittivity_that_each_adds": [0.08, 0.07, 0.04, 0.75, 0.43, 0.35, 0.87, 0.21, 0.69, 0.5, 0.32, 0.29, 0.58, 0.51, 0.21, 0.64, 0.96, 0.11, 1.26, 0.59, 0.52, 0.02, 0.03, 0.14, 0.03, 0.01, 0.0], "other_optical_frequencies_cm-1": [], "highest_polar_longitudinal_frequency_cm-1": 684}, "structure": {"cell": {"a": 5.63, "b": 5.645, "c": 5.876, "alpha": 117.83, "beta": 90.37, "gamma": 119.49}, "sites": [["Ca", "1a", 0, 0, 0], ["Y", "1a", 0.2138, 0.4358, 0.6507], ["Y", "1a", 0.7241, 0.4449, 0.1681], ["Mo", "1a", 0.5152, 0.0247, 0.5377], ["O", "1a", 0.137, 0.5384, 0.331], ["O", "1a", 0.323, 0.2008, 0.8075], ["O", "1a", 0.4068, 0.1875, 0.3407], ["O", "1a", 0.5988, 0.9314, 0.8152], ["O", "1a", 0.7756, 0.9236, 0.3403], ["O", "1a", 0.8839, 0.4915, 0.8176]], "relaxed_in": "r²SCAN+U (U = 2.7 eV on Mo)", "starting_structure": "a calculated one from the Alexandria database"}, "ground_state": {"method": "r²SCAN+U", "program": "dft", "energy_above_hull_meV_per_atom": 73, "magnetic_order": "antiferromagnetic"}, "notes_on_the_results": {"notes": ["Of the 10.2 that the ions add to the mean permittivity, 1.26 comes from the vibration at 414 cm⁻¹ (kinetic energy 89% O), 0.96 from that at 375 cm⁻¹ (86% O) and 0.87 from that at 236 cm⁻¹ (59% O and 23% Ca). The lowest vibration that adds 0.1 or more is at 211 cm⁻¹ (60% Y, 14% Mo, 14% O and 12% Ca), and adds 0.75. The polar vibrations' mean frequency, weighted by what each adds and taken over inverse squares, is 294 cm⁻¹.", "The lowest optical vibration's kinetic energy is 68% Y and 19% Mo, and the highest one's 100% O.", "For comparison, the crystal was relaxed again and calculated wholly in PBEsol, with a U of 4.38 eV on Mo. Its volume there is 1.6% smaller. Its gap on the k-mesh is then 1.84 eV. That gives a mean electronic permittivity of 4.50 and a static one of 14.9, with the lowest vibration at 152 cm⁻¹. That relaxation, and any run in PBEsol with phonons or Berry phases, count in this record's times, but not in its values."]}, "run_times": {"this_property": ["r²SCAN+U finite-difference Γ-point phonons with their ground state (20 atoms, 60 k-points, spin-polarised): 38 min on 16 vCPUs (Intel Xeon).", "r²SCAN+U single point with Berry-phase polarisation, 61 runs (20 atoms, 100 k-points, spin-polarised): 22 to 96 s each on 16 vCPUs, summing to 61 min.", "HSE06 single point (20 atoms, 18 k-points, spin-polarised): 4.6 min on 16 vCPUs (Intel Xeon).", "HSE06 DFPT permittivity and Born charges with their ground state (20 atoms, 18 k-points, further k-points of its own for the field's response, spin-polarised): 8.2 min on 32 vCPUs (Intel Xeon).", "PBEsol+U single point, 4 runs (20 atoms, spin-polarised): from 19 s (24 k-points, light settings) to 57 s (36 k-points) on 4 vCPUs (Intel Xeon), summing to 2.6 min.", "PBEsol+U single point (20 atoms, 150 k-points, spin-polarised): 28 s on 16 vCPUs (Intel Xeon).", "PBEsol+U search for the lowest filling of the orbitals, 2 runs (20 atoms, 12 k-points, spin-polarised, light settings): 20 s to 2.1 min each on 4 vCPUs (Intel Xeon).", "PBEsol+U relaxation (20 atoms, 36 k-points, spin-polarised, 7 steps): 38 s on 16 vCPUs (Intel Xeon).", "PBEsol+U single point with band energies, 2 runs (20 atoms, 150 k-points, spin-polarised): 31 s (bands at 14 k-points) and 65 s (bands at 102 k-points) on 16 vCPUs (Intel Xeon).", "PBEsol+U DFPT Γ-point phonons, permittivity and Born charges with their ground state (20 atoms, 60 k-points, further k-points of its own for the field's response, spin-polarised): 3.3 min on 16 vCPUs (Intel Xeon).", "Together these used 34 vCPU-hours."]}}